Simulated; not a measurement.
{"formula": "LaScSb", "space_group": "I4/mmm", "property": "Mössbauer parameters", "of": {"nucleus": "121Sb"}, "method": {"name": "r²SCAN+rVV10", "program": "dft", "known_error": "In our tests its isomer shifts missed 16 measured ones by 0.5 mm/s on average, and its quadrupole couplings missed 83 measured ones of various elements, three of them Sb's, by 10% in the median."}, "notes": ["The parameters are for atoms at rest. The coupling is eQVzz, for a tabulated quadrupole moment Q of −543 mb (Stone, IAEA, INDC(NDS)-0833, 2021).", "The hyperfine field rests on the calculated magnetic order, leaves out its orbital and dipolar parts, and isn't given as a value. At Sb in Pd₂MnSb it was 15% too large (Phys. Rev. C 13, OSTI 7362589).", "The isomer shift is against InSb, from the density at the nucleus by a straight line that is fitted to measured shifts. In our tests that line put InSb itself at +0.47 mm/s, and not at zero. How well it ranks similar crystals hasn't been tested.", "Spin–orbit coupling is left out, which can move the gradients at and beside Sb. In our tests it moved some heavy elements' by next to nothing, and Bi's in Bi₂Se₃ by over half.", "The gradients are those of the magnetic state, whose order, uneven filling of the orbitals or slight distortion can give a site a gradient or an asymmetry that the structure's symmetry forbids.", "The remaining notes are on the crystal's structure and ground state.", "r²SCAN+rVV10 can give a metal moments that are too large, or that the real one lacks, and can choose the wrong order."], "caution": "The crystal's structure or ground state is in some doubt; see the notes after the results.", "values": {"sites": {"Sb": {"isomer_shift_mm_per_s": 1.69, "quadrupole_coupling_mm_per_s": -0.74, "Vzz_1e21_V_per_m2": 1.68, "asymmetry": 0, "Vzz_axis": "along c", "contact_hyperfine_field_T": null}}}, "structure": {"cell": {"a": 4.484, "c": 17.096}, "sites": [["La", "4e", 0, 0, 0.1768], ["Sc", "4c", 0, 0.5, 0], ["Sb", "4e", 0, 0, 0.3778]], "relaxed_in": "r²SCAN+rVV10", "starting_structure": "a calculated one from the Materials Project"}, "ground_state": {"method": "r²SCAN+rVV10", "program": "dft", "energy_above_hull_meV_per_atom": 0, "magnetic_order": "ferromagnetic"}, "notes_on_the_results": {"notes": ["At Sb the calculation gives a contact hyperfine field of −9.4 T, counted as positive along the crystal's net spin moment.", "By Löwdin's projections, Sb's valence shell holds 1.52 s and 3.93 p electrons, of which the p orbital along the axis of Vzz holds 1.32 electrons, and the two across it 1.30 each on average. These counts move charge from anions to cations, so they compare only between sites with like neighbours, and to about 0.03 electron. So small an imbalance says little about the gradient. In a few test crystals an s electron was worth about −19 mm/s of shift, and a p electron +1.", "The remaining notes are on the crystal's structure and ground state.", "Learned potentials relaxed some other structures of this formula and put them higher, and DFT didn't calculate them, so one may still be lower.", "Spin–orbit coupling takes the ground state's density of states at the Fermi level from 0.70 to 1.25 per eV per atom. So large a change may come from a sharp peak, and is then unreliable."]}, "run_times": {"this_property": ["r²SCAN+rVV10 single point with electric field gradients, 2 runs (6 atoms, spin-polarised): 43 s (2,352 k-points) and 52 s (1,125 k-points) on 16 vCPUs.", "r²SCAN+rVV10 single point (6 atoms, 512 k-points, spin-polarised): 60 s on 4 vCPUs (AMD EPYC).", "Together these used 29 vCPU-minutes."]}}